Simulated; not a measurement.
{"fragment": "MoF6", "formula": "MoF6", "face": "hexagonal MoSi₂(10-11)", "about": "Part of a network of reactions for the thermal atomic layer deposition of MoSi2 on itself. The slab was cut from the crystal at rev-vdW-DF2's lattice (a = 4.612, c = 6.600 Å), and is 6.8 Å thick, with its lowest 45% of atoms held and Si outermost. In rev-vdW-DF2 it had the lowest surface energy, by only 0.7%, of 24 endings of 6 low-index faces that aren't polar, each in its smallest cell, at chemical potentials midway between those of the film's equilibria with its two neighbouring solids. In rev-vdW-DF2's tests of this slab with Cl, CO and an adatom, a finer k-mesh than the energies' moved an energy of adsorption by up to 0.02 eV (1.5%), a wider cell (where the site was the same) by 0.02 eV (1.3%), and more held layers by 0.03 eV (2.0%), where the percentages are of those energies' mean size. The solid MoSi2 of a cycle's reactions is the usual form, against which this one's static energy is +0.028 eV an atom in rev-vdW-DF2. The film is taken to be this form of the crystal, though it may grow in another, or be amorphous.", "method": "Plane-wave PAW DFT. rev-vdW-DF2 made the structures and vibrations, from starts that learned potentials proposed, and r²SCAN+rVV10, optB88-vdW and RPBE are single points on those structures. optB88-vdW is close kin to rev-vdW-DF2, so their agreement shows little, and RPBE has no dispersion, so it binds large fragments too weakly. A star marks what is adsorbed. Each fragment is alone in its cell on a clean face, where a film that grows is crowded and rough. Energies are electronic, with no zero-point energy unless they say so. The slab is Mo18Si42, with its lowest 27 atoms held, in a cell of 1.07 nm² by 25 Å, with a dipole correction. Its k-mesh is 2×2 shifted for structures and 3×3 for energies, which are extrapolated from a Gaussian smearing of 0.2 eV. Each energy had a search for lower electronic states. rev-vdW-DF2's also tested for a magnet, and the other methods have spin only where it found one. Free molecules and solids were relaxed in rev-vdW-DF2 too, in cells and meshes of their own, and each method has one cutoff for them and the slab. Atoms count as bonded within 1.22 times the sum of their covalent radii plus 0.1 Å, and hollows of different stacking aren't told apart. Wavenumbers are with the slab held still, so by the reduced mass the stretch of a bond to one of its atoms is too low, by up to about half where that atom is much the lighter.", "search": "The learned potential PET-MAD relaxed 112 starts, which were made by bringing the free molecule down onto the face, so a form that lies behind a barrier isn't among them. It then tried 96 changes to the lowest. Another learned potential relaxed 144 more starts. DFT relaxed 5 of the proposed structures. Its metal stayed off the slab. ", "known_errors": ["Against 9 binding energies of H, O and small molecules on Ru, Rh and Ir, derived from measurements, the mean absolute error was 0.33 eV (29% of the mean size) in rev-vdW-DF2, 0.49 (43%) in r²SCAN+rVV10, 0.33 (29%) in optB88-vdW and 0.29 (25%) in RPBE. In rev-vdW-DF2, all of them were too strong. RPBE's error is mostly that of NH₃ and two alkanes, which it binds too weakly or not at all. In rev-vdW-DF2, 7 differences between them of over 0.2 eV (0.61 on average) were 25% off, and 100% had the right sign. So rev-vdW-DF2 missed our pass mark (0.2 eV and 25%, with differences under 50% off and 85% right in sign). Trends between faces are barely tested. No measured case had a halogen, a precursor or a large ligand, or was on Mo or a compound.", "In all 26 whole reactions that were checked against tabulated enthalpies (of metal halides, carbonyls and RuO₄), all four methods put the way from the gaseous precursor to the film too far uphill, by a mean 1.6 to 1.9 eV a molecule (47% to 57% of the mean size). Their spread doesn't show this error, and how it's shared among the steps is unknown.", "A random 75 early fragments were searched again, about three times as hard and from another seed. In rev-vdW-DF2 that found a state over 0.1 eV lower (3% of a mean formation energy) in 6 of them, by at most 0.8 eV. The larger ones among them had had about 50 to 65 starts on PET-MAD, where later ones have 112."], "adsorption_energy_eV": {"reaction": "MoF6(g) → MoF6*", "rev-vdW-DF2": -1.83, "r²SCAN+rVV10": -2.67, "optB88-vdW": -2.14, "RPBE": -0.95, "range": "1.72 eV, 91% of their mean size (0.84 eV without RPBE)", "signs": "agree"}, "formation_energy_eV": {"reaction": "Mo(solid) + 6 HF(g) → MoF6* + 3 H2(g)", "rev-vdW-DF2": -3.26, "r²SCAN+rVV10": -4.21, "optB88-vdW": -4.01, "RPBE": -2.08, "range": "2.13 eV, 63% of their mean size (0.95 eV without RPBE)", "signs": "agree"}, "desorption": {"about": "Whole, by detailed balance with an ideal gas, assuming that every collision sticks with no barrier, on 15 sites a nm². It may react sooner. The adsorbate's atoms vibrate harmonically on a rigid slab, with imaginary modes and those under 50 cm⁻¹ raised to that, which understates the entropy of what is loosely bound.", "°C": [200, 300, 400], "rev-vdW-DF2_zero_point_change_on_adsorbing_eV": -0.04, "free_energy_of_adsorption_at_10_Pa_eV": {"rev-vdW-DF2": [-0.7, -0.47, -0.25], "r²SCAN+rVV10": [-1.54, -1.32, -1.1], "optB88-vdW": [-1.01, -0.79, -0.56], "RPBE": [0.18, 0.41, 0.63]}, "log10_rate_constant_per_s": {"rev-vdW-DF2": [-3.7, -0.5, 1.8], "r²SCAN+rVV10": [-12.7, -7.9, -4.5], "optB88-vdW": [-7.0, -3.2, -0.6], "RPBE": [5.7, 7.3, 8.4], "range": [18.4, 15.2, 12.9], "range_without_RPBE": [9.0, 7.4, 6.3]}}, "in_rev-vdW-DF2": {"bonded": "F to 1 Si (×2); F to 1 Mo", "bonds_to_the_slab_Å": {"F2–Si(s)": [1.72], "F5–Mo(s)": [2.25], "F7–Si(s)": [1.74]}, "own_bonds_Å": {"Mo1–F2": 2.23, "Mo1–F3": 1.88, "Mo1–F4": 1.85, "Mo1–F5": 2.01, "Mo1–F6": 1.86, "Mo1–F7": 2.23}, "bader_charge_e": -1.76, "bader_charges_e": {"Mo1": 2.42, "F2": -0.84, "F3": -0.61, "F4": -0.56, "F5": -0.73, "F6": -0.57, "F7": -0.87}, "work_function_eV": {"clean": 5.07, "with_it": 5.63}, "d_band_centre_of_the_bonded_atoms_when_clean_eV": -0.1, "moment_of_the_cell_μB": 1.9, "largest_move_of_a_slab_atom_Å": 1.3, "wavenumbers_cm-1": "45 51 72 79 105 109 149 150 168 172 188 209 219 251 283 424 431 441 588 650 682", "poses_and_their_eV_above_it_on_the_structures_mesh": [["F to 1 Si (×2); F to 1 Mo", 0.0], ["F to 1 Mo; F to 1 Si (×2)", 0.0], ["F to 1 Si (×2)", 0.27], ["F to 1 Si (×2)", 0.36]], "structure_Å": "Mo1 0.00 0.00 2.45; F2 -2.20 -0.02 2.10; F3 1.87 0.14 2.39; F4 -0.40 -1.34 3.66; F5 -0.28 0.97 0.71; F6 -0.10 1.59 3.42; F7 0.06 -1.78 1.11; Si(s) -2.76 0.12 0.47; Mo(s) 0.46 1.89 -1.20; Si(s) -0.37 -2.21 -0.52"}, "notes_on_the_results": {"doubts": ["It moves an atom of the slab by 1.3 Å, so it doesn't simply lie on the face as that was cut."]}, "run_times": ["a search for a fragment's poses with the learned potential PET-MAD (67 atoms): 687 s on 16 vCPUs (Intel Xeon).", "relaxations with a learned potential, and not DFT (67 atoms): 27 s on one shared H100.", "rev-vdW-DF2 relaxation of a slab, 6 runs (60 to 67 atoms): 35 to 363 s each on 16 vCPUs (AMD EPYC, Intel Xeon).", "rev-vdW-DF2 single point on a slab, with a search for lower electronic states, 3 runs (60 to 67 atoms): 21 to 309 s each on 16 vCPUs (AMD EPYC, Intel Xeon).", "r²SCAN+rVV10 single point on a slab, with a search for lower electronic states, 2 runs (60 to 67 atoms): 94 to 2,003 s each on 16 vCPUs (Intel Xeon).", "optB88-vdW single point on a slab, with a search for lower electronic states, 2 runs (60 to 67 atoms): 38 to 337 s each on 16 vCPUs (Intel Xeon).", "RPBE single point on a slab, with a search for lower electronic states, 2 runs (60 to 67 atoms): 33 to 146 s each on 16 vCPUs (AMD EPYC, Intel Xeon).", "rev-vdW-DF2 force constants of an adsorbate by finite differences in the DFT code, 2 runs (67 atoms): 255 to 286 s each on 16 vCPUs (AMD EPYC)."]}